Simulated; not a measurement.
{"formula": "BaPt2Sn2", "space_group": "P4/nmm", "property": "Bader charges", "method": {"name": "r²SCAN, with Bader's analysis of the density", "program": "our DFT code", "known_error": "In our tests on over 100 crystals, our DFT code's and VASP's mean charges of an element differed by 0.01 e in the median, and by about 0.3 e at most, in perchlorates, where our DFT code's match a calculation with all the electrons."}, "notes": ["Sites are numbered by element in the order of the structure's list, and are given only where an element's atoms differ by 0.05 e or more.", "A Bader charge is not an oxidation state: in a salt it's usually smaller, and in an alloy it also counts how the atoms share the space.", "Our own script averages the atoms' charges, and gives any maximum of the density on a bond between two like atoms of a non-metal or metalloid to those atoms.", "Electrons between the atoms, as in an electride, count as an atom's unless the density has a maximum there.", "The values leave out spin–orbit coupling."], "caution": "The crystal's structure or ground state is in some doubt; see the notes after the results.", "values": {"mean_charges_e": {"Ba": 1.31, "Pt": -1.18, "Sn": 0.53}, "charges_of_unlike_sites_e": {"Pt1": -1.02, "Pt2": -1.35, "Sn1": 0.49, "Sn2": 0.56}, "mean_basin_volumes_Å3": {"Ba": 25.4, "Pt": 26.8, "Sn": 21.2}}, "structure": {"origin_choice": 2, "cell": {"a": 4.769, "c": 10.679}, "sites": [["Ba", "2c", 0.25, 0.25, 0.2464], ["Pt", "2a", 0.75, 0.25, 0], ["Pt", "2c", 0.25, 0.25, 0.6245], ["Sn", "2b", 0.75, 0.25, 0.5], ["Sn", "2c", 0.25, 0.25, 0.8801]], "relaxed_in": "r²SCAN", "starting_structure": "a calculated one from the Open Quantum Materials Database"}, "ground_state": {"method": "r²SCAN", "program": "our DFT code", "energy_above_hull_meV_per_atom": 11, "magnetic_order": "none"}, "notes_on_the_results": {"notes": ["The remaining notes are on the crystal's structure and ground state.", "The crystal lies 11 meV per atom above another structure of this formula, one from OQMD in space group P2_1/m."]}, "run_times": {"this_property": ["Our DFT code, r²SCAN single point with Bader charges (10 atoms, 384 k-points): 30 s on 4 vCPUs (AMD EPYC)."]}}